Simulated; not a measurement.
{"formula": "La2O2Se", "space_group": "P-3m1", "property": "point defect", "of": {"defect": "Se on O's site"}, "method": {"name": "HSE06 supercell at one k-point, with the atoms held where r²SCAN left them after a search in PBEsol, and corrected for its size", "program": "VASP 6.6.1, with our DFT code for the band gap and the permittivities, and pydefect 0.10.1 for the correction", "known_error": "This sort of defect wasn't checked systematically, but donors' levels deeper than 0.1 eV were 0.3 eV from measured ones on average, and anion vacancies' 0.5 eV; it binds localised holes less deeply than our study in r²SCAN, by up to 2 eV in the widest gaps."}, "notes": ["Charges from +2 to −2 were calculated, in a supercell of 50 atoms whose images lie 10.1 Å apart. There, at one mean-value k-point, away from Γ, VASP relaxed 17 defect structures with PBEsol, and then, with r²SCAN, the best at each charge that the defect held. A relaxation stops, often at its first step in the second functional, once it is predicted to gain under 4 meV more in the first or 8 meV in the second, and that gain is counted. One that runs out of steps may have up to 50 meV left. The size correction (after Kumagai and Oba) uses a static permittivity of 15.7 to 16.2 by axis.", "An electron that might trap itself beside it wasn't sought.", "The remaining notes are on the crystal's structure and ground state.", "The gap in r²SCAN is typically 20 to 30% too narrow, by our tests."], "caution": "Some of these results are doubtful; see the notes after them.", "values": {"stable_charges": null, "transition_levels": null}, "structure": {"cell": {"a": 4.093, "c": 7.172}, "sites": [["La", "2d", "1/3", "2/3", 0.2885], ["O", "2d", "1/3", "2/3", 0.6236], ["Se", "1a", 0, 0, 0]], "relaxed_in": "r²SCAN", "starting_structure": "a measured one from the Crystallography Open Database"}, "ground_state": {"method": "r²SCAN", "program": "our DFT code", "energy_above_hull_meV_per_atom": 0, "magnetic_order": "none"}, "notes_on_the_results": {"notes": ["VASP then ran HSE06 on four of the defect's structures and on the perfect cell, with the atoms held. Those are the states that were stable in r²SCAN or might become so, and the hybrid hasn't tested any other charge. The valence-band top is the perfect cell's highest level, moved by r²SCAN's step from its k-point to the true top, and the gap of 3.4 eV is HSE06's by our DFT code.", "Its levels in HSE06 aren't settled, since the study in r²SCAN, with self-interaction taken out, traps a hole on it, and the hybrid binds it less than that study does, and by under 0.6 eV if at all, on a structure from that study.", "Counting from the valence-band top, the study from r²SCAN's energies, in the same gap, has (+1/0) at 0.50 eV; (0/−1) at 3.05 eV. That study's energy at a charge of +1 isn't plain r²SCAN's, whose self-interaction tends to spread a carrier. The trapped hole's energy is taken from its orbital, as calculated in the same structure without that carrier.", "These further numbers aren't settled. By HSE06's own states, at +1, 0 and −1, (+1/0) lies 0.27 eV above the valence-band top, and (0/−1) lies 0.23 eV below the conduction-band bottom."]}, "run_times": {"this_property": ["Our DFT code, r²SCAN single point (5 atoms, 144 k-points): 4 s on 4 vCPUs (Intel Xeon 6975P-C).", "Our DFT code, HSE06 single point (5 atoms, 144 k-points): 18 s on 16 vCPUs (AMD EPYC).", "Our DFT code, r²SCAN single point with band energies (5 atoms, 196 k-points, bands at 4 k-points): 6 s on 4 vCPUs (Intel Xeon Platinum 8375C).", "Our DFT code, r²SCAN DFPT Γ-point phonons, permittivity and Born charges with their ground state (5 atoms, 196 k-points, further k-points of its own for the field's response): 12 s on 16 vCPUs (AMD EPYC).", "pydefect, finite-size charge corrections, 26 runs: 2 to 4 s each on 4 vCPUs, summing to 68 s.", "Its runs, timed or not, include those on the perfect crystal, and the semilocal search for the defect's structures."]}}